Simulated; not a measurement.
{"material": "amorphous Al₉₄Si₆ oxynitride with 28% N", "family": "amorphous high-κ oxides", "design": {"base": "Al", "second": "Si", "second_percent": 6, "third": null, "third_percent": 0, "fourth": null, "fourth_percent": 0, "nitrogen": 28}, "nominal_atomic_percent": {"Al": 40.13, "N": 16.04, "O": 41.26, "Si": 2.56}, "method": "One cell of this glass, which learned potentials quenched from the melt and DFT then relaxed. One cell's values scatter about the glass's. Springs kept the hot anions from pairing. So fast a quench leaves more disorder than a real glass has, and the composition may really crystallise or unmix. VASP then calculated the cells in r²SCAN+rVV10 at one k-point, without spin. A cell counts as relaxed if no force is over 0.15 eV/Å. A learned potential proposes how the ions follow a strain or a field, and directions in which it slides are pinned. That can leave one cell's modulus a fifth too high. The moduli are Voigt's averages, an upper bound. Neighbours are counted within 1.32 times the cation's usual distance to its three nearest anions, and their means are over the cations. The mean bond length averages each kind of bond's median. The formation energy is from the elements' crystals and molecules, whose runs had their own cutoff and k-meshes, with no correction. The electrons' responses are plain r²SCAN's. The spectrum is of independent electrons on a finer mesh, with the empty bands raised by HSE06's shift. Tauc's line is fitted where α is 30,000 to 200,000 per cm, and no gap is given where it ends well below the cells' lowest transitions. The index is at 633 nm, from ε∞ in a finite field, with that spectrum's dispersion.", "check_against_measurements": {"summary": "Against measurements on dense films and bulk glasses of oxides and oxynitrides, this method's mean error, and its root-mean-square error in a change, were: density 1% low and 5% (45 cases); Young's modulus 18% low and 21% (29 cases); index 1% high and 3% (34 cases); dielectric constant κ 3% low and 37% (76 cases); Tauc gap 13% low and 23% (31 cases, and 1 with no value). Over amorphous materials of all sorts, they were 1% high and 2% for 50 bond lengths, and 1% high and 13% for 53 coordination numbers. No formation energy or thermal conductivity was compared.", "properties": {"density": {"bar": "met", "least_change_taken_as_resolved": "12%"}, "Young's modulus": {"bar": "missed, with an error in a change of 21% (23% among films), against a bar of 11% and 64% for predicting no change", "least_change_taken_as_resolved": "26%"}, "refractive index": {"bar": "missed, with an error in a change of 4.1% among films, against a bar of 3.5% and 19% for predicting no change", "least_change_taken_as_resolved": "7%"}, "dielectric constant κ": {"bar": "missed, with an error in a change of 37% (45% among films), against a bar of 15% and 90% for predicting no change", "least_change_taken_as_resolved": "57%"}, "Tauc gap": {"bar": "missed, with an error in a change of 23%, against a bar of 9% and 39% for predicting no change", "least_change_taken_as_resolved": "26%"}, "mean bond length": {"bar": "missed, with an error in a change of 2.7% among films, against a bar of 2% and 22% for predicting no change", "least_change_taken_as_resolved": "4%"}, "mean coordination number": {"bar": "missed, with an error in a change of 13% (15% among films), against a bar of 10% and 69% for predicting no change", "least_change_taken_as_resolved": "17%"}}}, "atoms_in_the_cell": {"Al": 40, "N": 16, "O": 42, "Si": 3}, "density_g_per_cm3": 3.096, "youngs_modulus_gpa": 190.583, "mean_coordination": 4.326, "mean_bond_length_angstrom": 1.827, "formation_energy_ev_per_atom": -2.643, "static_dielectric_constant": 8.015, "refractive_index": 1.789, "tauc_gap_ev": 4.621, "bulk_modulus_gpa": 146.539, "shear_modulus_gpa": 74.258, "electronic_dielectric_constant": 3.131, "hse06_gap_between_levels_at_gamma_ev": 4.163, "failures": [], "structure_from_the_learned_potential": {"cubic_cell_side_angstrom": 10.333, "positions_angstrom": {"Al": [[9.142, 7.788, 4.678], [2.08, 1.127, 4.259], [3.02, 6.391, 1.655], [0.104, 5.953, 2.601], [2.287, 9.757, 1.399], [8.039, 7.414, 9.857], [9.009, 4.726, 8.259], [6.002, 8.14, 5.129], [1.215, 6.188, 5.762], [7.472, 0.171, 9.133], [4.127, 6.537, 9.423], [5.981, 0.795, 4.316], [0.418, 1.457, 1.965], [6.983, 2.859, 10.018], [0.749, 4.371, 0.618], [1.926, 3.904, 3.469], [9.3, 2.015, 7.723], [1.185, 3.314, 6.366], [7.646, 3.195, 5.813], [4.7, 8.83, 1.083], [2.559, 8.705, 8.581], [3.566, 8.744, 5.603], [8.431, 3.63, 2.318], [7.124, 5.617, 4.402], [1.8, 2.019, 9.219], [9.178, 0.654, 4.752], [0.73, 6.904, 10.019], [0.21, 9.89, 9.402], [3.914, 4.634, 6.943], [1.731, 5.118, 8.613], [7.553, 0.737, 1.996], [6.145, 5.455, 1.387], [6.548, 6.162, 7.389], [3.934, 3.732, 0.288], [7.17, 8.002, 2.402], [0.98, 9.212, 6.106], [4.276, 2.711, 5.251], [9.725, 8.696, 1.592], [4.657, 1.729, 8.389], [5.548, 8.957, 8.147]], "N": [[2.09, 4.904, 6.85], [2.363, 6.852, 9.021], [8.066, 3.148, 8.554], [0.057, 5.241, 9.327], [0.717, 5.113, 4.167], [4.412, 5.552, 0.633], [9.67, 6.485, 5.793], [4.42, 7.24, 4.861], [7.279, 6.795, 1.065], [9.761, 8.209, 10.145], [2.289, 3.74, 9.776], [2.316, 2.817, 4.932], [1.313, 6.094, 1.269], [7.41, 7.445, 4.209], [9.654, 3.912, 6.496], [8.292, 4.219, 4.115]], "O": [[0.285, 1.252, 3.936], [0.646, 1.25, 0.021], [3.161, 1.038, 8.827], [5.653, 8.757, 2.472], [8.154, 9.398, 1.801], [5.892, 1.213, 2.502], [4.253, 2.88, 7.067], [0.56, 9.892, 1.94], [7.222, 1.156, 0.218], [9.537, 4.762, 1.642], [8.932, 1.954, 2.036], [4.707, 8.227, 9.697], [2.322, 10.088, 5.318], [4.414, 4.549, 5.227], [2.435, 0.904, 2.505], [9.746, 9.358, 5.304], [7.69, 0.419, 3.902], [3.144, 5.351, 3.153], [5.909, 0.435, 8.207], [7.132, 8.797, 9.166], [4.895, 5.703, 7.999], [0.805, 2.162, 7.705], [3.873, 8.884, 7.388], [3.983, 2.884, 1.81], [1.155, 3.179, 2.02], [6.31, 7.832, 6.895], [5.756, 5.428, 3.237], [1.027, 9.368, 7.824], [9.12, 0.406, 8.568], [5.224, 2.933, 9.616], [1.874, 9.316, 10.086], [9.806, 7.553, 2.976], [4.162, 1.35, 4.033], [4.069, 0.146, 1.079], [7.835, 6.111, 8.564], [1.917, 7.76, 5.753], [6.889, 5.012, 6.101], [6.115, 2.365, 5.246], [8.587, 1.611, 6.108], [6.999, 3.857, 1.208], [5.286, 9.728, 5.219], [3.163, 8.156, 1.753]], "Si": [[9.595, 4.897, 5.112], [4.205, 1.354, 2.271], [4.381, 5.775, 4.142]]}}, "structure_relaxed_by_dft": {"cubic_cell_side_angstrom": 10.338, "positions_angstrom": {"Al": [[9.148, 7.8, 4.684], [2.088, 1.123, 4.26], [3.021, 6.395, 1.659], [0.108, 5.951, 2.606], [2.292, 9.769, 1.388], [8.038, 7.418, 9.858], [9.006, 4.714, 8.283], [6.011, 8.148, 5.138], [1.223, 6.193, 5.757], [7.474, 0.171, 9.136], [4.125, 6.544, 9.421], [5.979, 0.796, 4.317], [0.414, 1.457, 1.964], [6.985, 2.849, 10.044], [0.749, 4.364, 0.618], [1.926, 3.903, 3.471], [9.296, 2.011, 7.734], [1.178, 3.314, 6.369], [7.656, 3.201, 5.777], [4.709, 8.844, 1.076], [2.555, 8.704, 8.582], [3.569, 8.747, 5.609], [8.433, 3.63, 2.319], [7.123, 5.619, 4.403], [1.795, 2.023, 9.218], [9.182, 0.653, 4.754], [0.729, 6.897, 10.031], [0.21, 9.885, 9.403], [3.915, 4.634, 6.945], [1.728, 5.122, 8.615], [7.554, 0.729, 2.004], [6.138, 5.453, 1.386], [6.547, 6.16, 7.394], [3.937, 3.729, 0.286], [7.167, 8.009, 2.394], [0.98, 9.212, 6.105], [4.282, 2.715, 5.249], [9.737, 8.694, 1.599], [4.664, 1.735, 8.388], [5.551, 8.964, 8.153]], "N": [[2.086, 4.906, 6.848], [2.357, 6.858, 9.026], [8.089, 3.133, 8.604], [0.057, 5.24, 9.335], [0.717, 5.114, 4.178], [4.407, 5.557, 0.63], [9.684, 6.499, 5.799], [4.43, 7.249, 4.858], [7.268, 6.799, 1.061], [9.766, 8.208, 10.151], [2.292, 3.745, 9.775], [2.313, 2.818, 4.937], [1.318, 6.084, 1.275], [7.416, 7.45, 4.206], [9.644, 3.917, 6.509], [8.3, 4.22, 4.121]], "O": [[0.287, 1.244, 3.935], [0.641, 1.26, 0.019], [3.162, 1.053, 8.819], [5.664, 8.792, 2.468], [8.167, 9.397, 1.808], [5.897, 1.226, 2.506], [4.273, 2.884, 7.065], [0.563, 9.903, 1.925], [7.218, 1.138, 0.229], [9.547, 4.756, 1.653], [8.932, 1.952, 2.038], [4.709, 8.233, 9.698], [2.324, 10.091, 5.319], [4.416, 4.554, 5.229], [2.444, 0.896, 2.506], [9.75, 9.369, 5.306], [7.691, 0.417, 3.903], [3.144, 5.356, 3.159], [5.913, 0.439, 8.208], [7.134, 8.802, 9.168], [4.892, 5.702, 8.002], [0.797, 2.158, 7.704], [3.872, 8.887, 7.394], [3.975, 2.893, 1.812], [1.157, 3.172, 2.022], [6.306, 7.834, 6.903], [5.758, 5.435, 3.235], [1.02, 9.36, 7.823], [9.124, 0.398, 8.575], [5.231, 2.93, 9.623], [1.88, 9.334, 10.08], [9.821, 7.555, 2.988], [4.161, 1.356, 4.034], [4.077, 0.156, 1.069], [7.832, 6.108, 8.571], [1.925, 7.763, 5.76], [6.901, 5.019, 6.101], [6.125, 2.374, 5.231], [8.594, 1.617, 6.107], [6.995, 3.857, 1.22], [5.291, 9.735, 5.223], [3.171, 8.162, 1.742]], "Si": [[9.596, 4.908, 5.128], [4.209, 1.359, 2.269], [4.383, 5.781, 4.145]]}}, "run_times": ["melt and quench on the learned potential PET-MAD-S 1.6 (with VASP's single points, to correct its pressure), 6 runs (98 to 101 atoms): 5,000 to 6,673 s each on 4 vCPUs (AMD EPYC).", "r²SCAN+rVV10 relaxation in VASP, 6 runs (98 to 101 atoms): 192 to 370 s each on 16 vCPUs (AMD EPYC, Intel Xeon).", "r²SCAN response to a field in VASP, 4 runs (98 to 101 atoms): 537 to 838 s each on 16 vCPUs (AMD EPYC, Intel Xeon).", "r²SCAN+rVV10 force constants in VASP, 4 runs (98 to 101 atoms): 390 to 562 s each on 16 vCPUs (AMD EPYC, Intel Xeon).", "r²SCAN+rVV10 elastic constants in VASP, 6 runs (98 to 101 atoms): 488 to 816 s each on 16 vCPUs (AMD EPYC, Intel Xeon).", "HSE06 levels in VASP, 4 runs (98 to 101 atoms): 85 to 150 s each on 16 vCPUs (AMD EPYC, Intel Xeon).", "r²SCAN optical spectrum in VASP, 4 runs (98 to 101 atoms): 331 to 455 s each on 16 vCPUs (AMD EPYC, Intel Xeon)."]}